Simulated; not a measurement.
{"series": "an adatom's exchange into the top layer, as the strain changes (dopant: P; crystal: Si; face: (001)-2×1; cover: none)", "what_changes": "the strain", "about": "These values are gathered from the members' own records, and the series may have further members that aren't given here. A pair of members is compared in the methods that have both. The methods disagree on it if two put it in opposite orders, each by more than any stated margin, and it's otherwise too close to tell if one is within that margin. Signs are counted likewise. A percentage is null where the mean size is within the margin. Agreement between methods doesn't show that they're right.", "quantities": [{"quantity": "the barrier from the lowest earlier minimum on the surface to the saddle, in eV", "methods_and_checks": ["Plane-wave PAW DFT on slabs in the DFT code, with no zero-point terms. A learned potential proposed the structures, r²SCAN+rVV10 converged them, and any other method is a single point on those. This sort of step hasn't been checked against measurements. Where 17 of our saddles' energies from the gas were set against experiments, mostly for small molecules on silicon and metals, r²SCAN+rVV10 was off by 0.38 eV on average (70% of their mean size), and too low in 16. On the same structures the error was 0.30 eV (55%) in rev-vdW-DF2, 0.28 eV (51%) in RPBE. RPBE has no dispersion term, so can put a state that dispersion binds, as it does a large adsorbed molecule, far too high. The methods' agreement is therefore also counted without it."], "members": [{"member": "strained by −3.0% in its plane", "note": "Its own record lists a doubt. ", "r²SCAN+rVV10": 1.12, "HSE06-D3(BJ)": 1.07, "rev-vdW-DF2": 0.89, "RPBE": 0.96}, {"member": "strained by −1.5% in its plane", "note": "Its own record lists a doubt. ", "r²SCAN+rVV10": 1.13, "HSE06-D3(BJ)": 1.05, "rev-vdW-DF2": 0.89, "RPBE": 0.98}, {"member": "none", "note": "Its value was withheld."}, {"member": "strained by +1.5% in its plane", "note": "Its own record lists a doubt. In one of its states a bare dimer is flat, and the methods disagree on what that costs. ", "r²SCAN+rVV10": 1.06, "HSE06-D3(BJ)": 0.94, "rev-vdW-DF2": 0.84, "RPBE": 0.95}, {"member": "strained by +3.0% in its plane", "note": "Its own record lists a doubt. In one of its states a bare dimer is flat, and the methods disagree on what that costs. The program warned of one of its states in rev-vdW-DF2.", "r²SCAN+rVV10": 1.1, "HSE06-D3(BJ)": 1.05, "rev-vdW-DF2": 0.97, "RPBE": 1.05}], "agreement": {"margin": 0.03, "all methods but RPBE": {"on_each_member's_sign": {"agree": 4, "disagree": 0}, "on_each_pair's_order": {"agree": 3, "disagree": 0, "too_close_to_tell": 3}}, "all methods": {"on_each_member's_sign": {"agree": 4, "disagree": 0}, "on_each_pair's_order": {"agree": 1, "disagree": 0, "too_close_to_tell": 5}}, "HSE06-D3(BJ) against r²SCAN+rVV10": {"on_each_member's_sign": {"agree": 4, "disagree": 0}, "on_each_pair's_order": {"agree": 3, "disagree": 0, "too_close_to_tell": 3}, "mean_difference": -0.075, "mean_absolute_difference_as_percent_of_the_mean_size": 6.8, "mean_absolute_difference_in_changes_between_members_as_percent_of_their_mean_size": 104.3}, "rev-vdW-DF2 against r²SCAN+rVV10": {"on_each_member's_sign": {"agree": 4, "disagree": 0}, "on_each_pair's_order": {"agree": 3, "disagree": 0, "too_close_to_tell": 3}, "mean_difference": -0.205, "mean_absolute_difference_as_percent_of_the_mean_size": 18.6, "mean_absolute_difference_in_changes_between_members_as_percent_of_their_mean_size": 147.8}, "RPBE against r²SCAN+rVV10": {"on_each_member's_sign": {"agree": 4, "disagree": 0}, "on_each_pair's_order": {"agree": 1, "disagree": 0, "too_close_to_tell": 5}, "mean_difference": -0.118, "mean_absolute_difference_as_percent_of_the_mean_size": 10.7, "mean_absolute_difference_in_changes_between_members_as_percent_of_their_mean_size": 160.9}}}, {"quantity": "the largest rise on the whole way from the reactants to the products, any desorption included, in eV", "methods_and_checks": ["Plane-wave PAW DFT on slabs in the DFT code, with no zero-point terms. A learned potential proposed the structures, r²SCAN+rVV10 converged them, and any other method is a single point on those. This sort of step hasn't been checked against measurements. Where 17 of our saddles' energies from the gas were set against experiments, mostly for small molecules on silicon and metals, r²SCAN+rVV10 was off by 0.38 eV on average (70% of their mean size), and too low in 16. On the same structures the error was 0.30 eV (55%) in rev-vdW-DF2, 0.28 eV (51%) in RPBE. RPBE has no dispersion term, so can put a state that dispersion binds, as it does a large adsorbed molecule, far too high. The methods' agreement is therefore also counted without it."], "members": [{"member": "strained by −3.0% in its plane", "note": "Its own record lists a doubt. ", "r²SCAN+rVV10": 1.12, "HSE06-D3(BJ)": 1.07, "rev-vdW-DF2": 0.89, "RPBE": 0.96}, {"member": "strained by −1.5% in its plane", "note": "Its own record lists a doubt. ", "r²SCAN+rVV10": 1.13, "HSE06-D3(BJ)": 1.05, "rev-vdW-DF2": 0.89, "RPBE": 0.98}, {"member": "none", "note": "Its value was withheld."}, {"member": "strained by +1.5% in its plane", "note": "Its own record lists a doubt. In one of its states a bare dimer is flat, and the methods disagree on what that costs. ", "r²SCAN+rVV10": 1.06, "HSE06-D3(BJ)": 0.94, "rev-vdW-DF2": 0.84, "RPBE": 0.95}, {"member": "strained by +3.0% in its plane", "note": "Its own record lists a doubt. In one of its states a bare dimer is flat, and the methods disagree on what that costs. The program warned of one of its states in rev-vdW-DF2.", "r²SCAN+rVV10": 1.1, "HSE06-D3(BJ)": 1.05, "rev-vdW-DF2": 0.97, "RPBE": 1.05}], "agreement": {"margin": 0.03, "all methods but RPBE": {"on_each_member's_sign": {"agree": 4, "disagree": 0}, "on_each_pair's_order": {"agree": 3, "disagree": 0, "too_close_to_tell": 3}}, "all methods": {"on_each_member's_sign": {"agree": 4, "disagree": 0}, "on_each_pair's_order": {"agree": 1, "disagree": 0, "too_close_to_tell": 5}}, "HSE06-D3(BJ) against r²SCAN+rVV10": {"on_each_member's_sign": {"agree": 4, "disagree": 0}, "on_each_pair's_order": {"agree": 3, "disagree": 0, "too_close_to_tell": 3}, "mean_difference": -0.075, "mean_absolute_difference_as_percent_of_the_mean_size": 6.8, "mean_absolute_difference_in_changes_between_members_as_percent_of_their_mean_size": 104.3}, "rev-vdW-DF2 against r²SCAN+rVV10": {"on_each_member's_sign": {"agree": 4, "disagree": 0}, "on_each_pair's_order": {"agree": 3, "disagree": 0, "too_close_to_tell": 3}, "mean_difference": -0.205, "mean_absolute_difference_as_percent_of_the_mean_size": 18.6, "mean_absolute_difference_in_changes_between_members_as_percent_of_their_mean_size": 147.8}, "RPBE against r²SCAN+rVV10": {"on_each_member's_sign": {"agree": 4, "disagree": 0}, "on_each_pair's_order": {"agree": 1, "disagree": 0, "too_close_to_tell": 5}, "mean_difference": -0.118, "mean_absolute_difference_as_percent_of_the_mean_size": 10.7, "mean_absolute_difference_in_changes_between_members_as_percent_of_their_mean_size": 160.9}}}, {"quantity": "the reaction energy, in eV", "methods_and_checks": ["Plane-wave PAW DFT on slabs in the DFT code, with no zero-point terms. A learned potential proposed the structures, r²SCAN+rVV10 converged them, and any other method is a single point on those. This sort of step hasn't been checked against measurements. Where 17 of our saddles' energies from the gas were set against experiments, mostly for small molecules on silicon and metals, r²SCAN+rVV10 was off by 0.38 eV on average (70% of their mean size), and too low in 16. On the same structures the error was 0.30 eV (55%) in rev-vdW-DF2, 0.28 eV (51%) in RPBE. RPBE has no dispersion term, so can put a state that dispersion binds, as it does a large adsorbed molecule, far too high. The methods' agreement is therefore also counted without it."], "members": [{"member": "strained by −3.0% in its plane", "note": "Its own record lists a doubt. ", "r²SCAN+rVV10": -0.5, "HSE06-D3(BJ)": -0.47, "rev-vdW-DF2": -0.46, "RPBE": -0.43}, {"member": "strained by −1.5% in its plane", "note": "Its own record lists a doubt. ", "r²SCAN+rVV10": -0.45, "HSE06-D3(BJ)": -0.42, "rev-vdW-DF2": -0.41, "RPBE": -0.39}, {"member": "none", "note": "Its own record lists a doubt. In one of its states a bare dimer is flat, and the methods disagree on what that costs. ", "r²SCAN+rVV10": -0.36, "HSE06-D3(BJ)": -0.34, "rev-vdW-DF2": -0.33, "RPBE": -0.31}, {"member": "strained by +1.5% in its plane", "note": "Its own record lists a doubt. In one of its states a bare dimer is flat, and the methods disagree on what that costs. ", "r²SCAN+rVV10": -0.35, "HSE06-D3(BJ)": -0.3, "rev-vdW-DF2": -0.21, "RPBE": -0.18}, {"member": "strained by +3.0% in its plane", "note": "Its own record lists a doubt. In one of its states a bare dimer is flat, and the methods disagree on what that costs. The program warned of one of its states in rev-vdW-DF2.", "r²SCAN+rVV10": -0.31, "HSE06-D3(BJ)": -0.28, "rev-vdW-DF2": -0.22, "RPBE": -0.18}], "agreement": {"margin": 0.03, "all methods but RPBE": {"on_each_member's_sign": {"agree": 5, "disagree": 0}, "on_each_pair's_order": {"agree": 8, "disagree": 0, "too_close_to_tell": 2}}, "all methods": {"on_each_member's_sign": {"agree": 5, "disagree": 0}, "on_each_pair's_order": {"agree": 8, "disagree": 0, "too_close_to_tell": 2}}, "HSE06-D3(BJ) against r²SCAN+rVV10": {"on_each_member's_sign": {"agree": 5, "disagree": 0}, "on_each_pair's_order": {"agree": 8, "disagree": 0, "too_close_to_tell": 2}, "mean_difference": 0.032, "mean_absolute_difference_as_percent_of_the_mean_size": 8.1, "mean_absolute_difference_in_changes_between_members_as_percent_of_their_mean_size": 12.5}, "rev-vdW-DF2 against r²SCAN+rVV10": {"on_each_member's_sign": {"agree": 5, "disagree": 0}, "on_each_pair's_order": {"agree": 8, "disagree": 0, "too_close_to_tell": 2}, "mean_difference": 0.068, "mean_absolute_difference_as_percent_of_the_mean_size": 17.3, "mean_absolute_difference_in_changes_between_members_as_percent_of_their_mean_size": 56.2}, "RPBE against r²SCAN+rVV10": {"on_each_member's_sign": {"agree": 5, "disagree": 0}, "on_each_pair's_order": {"agree": 8, "disagree": 0, "too_close_to_tell": 2}, "mean_difference": 0.096, "mean_absolute_difference_as_percent_of_the_mean_size": 24.4, "mean_absolute_difference_in_changes_between_members_as_percent_of_their_mean_size": 64.6}}}]}